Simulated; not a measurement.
{"formula": "ZrAs", "space_group": "P6_3/mmc", "property": "surface energy and work function", "of": {"face": "(0 0 0 1)", "termination": "half a plane of As, with Zr at 1.72 Å beneath it as cut"}, "method": {"name": "r²SCAN on a slab", "program": "dft", "known_error": "In our r²SCAN tests, work functions were 0.2 eV too low on average and up to 0.7 (37 faces of 16 crystals), and five elements' mean surface energies within 21% of measurement; compounds' are untested."}, "notes": ["The surface stress is rough: in our test on one face of a metal, it went from 0.8 to 1.9 N/m with the mesh and the thickness.", "The cut leaves half of one plane on each side, and a face that ends in a whole plane can have very different values.", "The cut breaks 23.6 Zr–As (2.80 Å) and 7.9 Zr–Zr (3.44 Å) bonds per nm², for the two new faces together.", "The slab is bare and stoichiometric. A learned potential (PET-OMat) chose its cut and starting positions, from which r²SCAN relaxed it. A reconstruction may have been missed, and no other thickness was tried."], "caution": "The crystal's structure or ground state is in some doubt; see the notes after the results.", "structure": {"cell": {"a": 3.832, "c": 12.89}, "sites": [["Zr", "4f", "1/3", "2/3", 0.6168], ["As", "2a", 0, 0, 0], ["As", "2c", "1/3", "2/3", 0.25]], "relaxed_in": "r²SCAN", "starting_structure": "a measured one from the Crystallography Open Database", "slab": {"atoms": 16, "thickness_A": 12.9, "surface_cell": {"a": 3.83, "b": 6.64, "gamma": 90.0}}}, "values": {"surface_energy_J_per_m2": 1.85, "work_function_eV": 5.03, "tensile_surface_stress_averaged_over_directions_N_per_m": 1.0, "outer_atoms_move_out_from_slab_middle_A": {"As": -0.06}}, "ground_state": {"method": "r²SCAN", "program": "dft", "energy_above_hull_meV_per_atom": 0, "magnetic_order": "none"}, "notes_on_the_results": {"notes": ["The remaining notes are on the crystal's structure and ground state.", "Learned potentials relaxed some other structures of this formula and put them higher, and DFT didn't calculate them, so one may still be lower."]}, "run_times": {"this_property": ["The learned potential PET-OMat, first guess at the structure, which DFT may not use (8 atoms): 12 s on 4 vCPUs (AMD EPYC).", "The learned potential PET-OMat, screening and relaxations of candidate slabs, 3 runs (at most 112 atoms): from 17 s (1 face) to 4.1 min (13 faces) on 16 vCPUs (AMD EPYC), summing to 5.2 min.", "r²SCAN relaxation in a fixed cell, 4 runs (cell with vacuum): from 28 s (16 atoms, 60 k-points, 4 steps) to 2.0 min (32 atoms, 30 k-points, 5 steps) on 16 vCPUs (AMD EPYC), summing to 4.8 min.", "r²SCAN single point, 6 runs: from 27 s (16 atoms, 810 k-points) to 2.5 min (64 atoms, 40 k-points, cell with vacuum) on 16 vCPUs (AMD EPYC), summing to 7.3 min.", "r²SCAN single point, 2 runs (8 atoms): 74 s (1,500 k-points) and 2.1 min (1,575 k-points) on 4 vCPUs (AMD EPYC).", "Together these used 4.9 vCPU-hours.", "These runs were for 4 cuts of its faces together."]}}